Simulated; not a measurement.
{"formula": "C13H17BO3", "space_group": "P-1", "property": "effective masses", "method": {"name": "r²SCAN+rVV10 without spin–orbit coupling or phonons, as the bare bands' conductivity masses, averaged over each edge's carriers at 300 K", "program": "The DFT code and BoltzTraP2 26.3.1"}, "notes": ["A carrier's mass is the harmonic mean over directions.", "The distance to the next band is the least at one k-point, among the states within 0.1 eV of the edge.", "A density-of-states mass gives the effective density of states at 300 K, and can lie under the conductivity mass where a band isn't parabolic.", "Values are capped at 50 mₑ. A heavier mass is only rough, and the interpolation's noise can make it far too light.", "Coordinates of k are in the reciprocal axes of the conventional cell.", "The remaining notes are on the crystal's structure and ground state.", "In a crystal of molecules, the gap in r²SCAN+rVV10 was typically 35 to 45% narrower than by G₀W₀ in our tests."], "caution": "Some of these results are doubtful; see the notes after them.", "values": {"electron_mass_mₑ": 18, "electron_masses_by_direction_mₑ": {"at 5° from a": 7.5, "at 17° from the normal to the ab plane": 47, "at 18° from b": "over 50"}, "electron_density_of_states_mass_mₑ": 9.4, "effective_density_of_conduction_states_at_300_K_per_cm3": 7.2e+20, "conduction_bottom_at": "zone-boundary point k = (0, 0.5, 0)", "distance_to_the_next_conduction_band_eV": 0.06, "hole_mass_mₑ": "over 50", "hole_masses_by_direction_mₑ": {"at 18° from b": "over 50", "at 19° from a": "over 50", "normal to the ab plane": "over 50"}, "hole_density_of_states_mass_mₑ": 19, "effective_density_of_valence_states_at_300_K_per_cm3": 2.1e+21, "valence_top_at": "zone-boundary point k = (0.5, −0.5, 0)", "distance_to_the_next_valence_band_eV": 0.47}, "structure": {"cell": {"a": 6.433, "b": 9.606, "c": 10.249, "alpha": 104.66, "beta": 95.54, "gamma": 90.3}, "sites": [["C", "2i", 0.0052, 0.1675, 0.469], ["C", "2i", 0.0134, 0.5316, 0.7038], ["C", "2i", 0.0598, 0.3575, 0.3499], ["C", "2i", 0.0754, 0.7187, 0.5925], ["C", "2i", 0.256, 0.0497, 0.8477], ["C", "2i", 0.2241, 0.4948, 0.701], ["C", "2i", 0.2861, 0.6842, 0.5899], ["C", "2i", 0.313, 0.2724, 0.0371], ["C", "2i", 0.3312, 0.2059, 0.8875], ["C", "2i", 0.2725, 0.73, 0.0434], ["C", "2i", 0.3581, 0.5725, 0.6435], ["C", "2i", 0.3821, 0.8886, 0.2725], ["C", "2i", 0.4472, 0.7682, 0.1576], ["H", "2i", 0.0922, 0.5274, 0.2515], ["H", "2i", 0.1144, 0.8955, 0.4976], ["H", "2i", 0.1003, 0.041, 0.8796], ["H", "2i", 0.1524, 0.2589, 0.0584], ["H", "2i", 0.2214, 0.3265, 0.3488], ["H", "2i", 0.1304, 0.7055, 0.0843], ["H", "2i", 0.2484, 0.0056, 0.7385], ["H", "2i", 0.2344, 0.8559, 0.3016], ["H", "2i", 0.3613, 0.9849, 0.8965], ["H", "2i", 0.2424, 0.8199, -0.0024], ["H", "2i", 0.3538, 0.3873, 0.066], ["H", "2i", 0.3085, 0.6369, 0.9641], ["H", "2i", 0.3907, 0.7435, 0.5445], ["H", "2i", 0.4149, 0.2202, 0.1008], ["H", "2i", 0.3568, 0.9881, 0.2411], ["H", "2i", 0.5201, 0.5425, 0.6407], ["H", "2i", 0.502, 0.0897, 0.6391], ["B", "2i", 0.313, 0.3751, 0.7659], ["O", "2i", 0.1898, 0.141, 0.4842], ["O", "2i", 0.1922, 0.284, 0.8118], ["O", "2i", 0.4772, 0.642, 0.2114]], "relaxed_in": "r²SCAN+rVV10", "starting_structure": "a measured one from the Crystallography Open Database"}, "ground_state": {"method": "r²SCAN+rVV10", "program": "dft", "energy_above_hull_meV_per_atom": 165, "magnetic_order": "none"}, "notes_on_the_results": {"notes": ["Electrons, whose edge lies at the zone-boundary point k = (0, 0.5, 0): 7.55 mₑ at 5° from a, 47.0 at 17° from the normal to the ab plane and 82 at 18° from b, with a harmonic mean of 18.1. Their density-of-states mass, with all bands and valleys, is 9.41 mₑ. At the edge's own wavevector, the next band lies 0.16 eV higher. Among the states within 0.1 eV of the edge, that vertical distance falls to about 0.06 eV.", "Holes, whose edge lies at the zone-boundary point k = (0.5, −0.5, 0): 160 mₑ at 18° from b, 250 at 19° from a and 11000 normal to the ab plane, with a harmonic mean of 290. Their density-of-states mass, with all bands and valleys, is 19.0 mₑ. At the edge's own wavevector, the next band lies 0.51 eV lower. Among the states within 0.1 eV of the edge, that vertical distance falls to about 0.47 eV.", "HSE06 puts the valence top at Γ, so the holes' masses may differ from these.", "The remaining notes are on the crystal's structure and ground state.", "Its volume ends 8% smaller than in the measured structure from which it began. The calculation leaves out thermal and zero-point expansion."], "on_the_method": {"known_error": "We have no test on crystals of molecules or on bands as narrow as its electrons' and holes', whose masses depend strongly on the functional, and whose real carriers often hop as small polarons."}}, "run_times": {"this_property": ["r²SCAN+rVV10 single point with band energies, 4 runs (68 atoms, 16 k-points): from 22 s (bands at 50 k-points) to 52 s (bands at 320 k-points) on 16 vCPUs (AMD EPYC), summing to 2.5 min.", "BoltzTraP2, band interpolation and Boltzmann transport (68 atoms, 4 bands, 103 irreducible k-points): 3 s on 4 vCPUs (AMD EPYC).", "Together these used 41 vCPU-minutes."]}}